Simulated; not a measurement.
{"formula": "Gd2Ru3Ge5", "space_group": "Ibam", "property": "Mössbauer parameters", "of": {"nucleus": "155Gd"}, "method": {"name": "r²SCAN", "program": "dft", "known_error": "In our tests its isomer shifts missed 17 measured ones by 0.02 mm/s on average, of a range of 0.7."}, "notes": ["The parameters are for atoms at rest. Velocities are for the γ ray of 86.5 keV. The coupling is eQVzz, for the ground level's tabulated quadrupole moment Q of +1270 mb (Stone, IAEA, INDC(NDS)-0833, 2021).", "The isomer shift is against a source in SmPd₃, from the density at the nucleus by a straight line that is fitted to the measured shifts of 17 sites. Thirteen of those sites are in closely related silicides, and none is in an oxide. In our tests on three metals, Vzz was 0.4 to 1.6 times the measured one.", "Spin–orbit coupling is left out, which can move the gradients at and beside Gd. In our tests it moved some heavy elements' by next to nothing, and Bi's in Bi₂Se₃ by over half.", "The gradients are those of the magnetic state, whose order, uneven filling of the orbitals or slight distortion can give a site a gradient or an asymmetry that the structure's symmetry forbids.", "The remaining notes are on the crystal's structure and ground state.", "r²SCAN can choose the wrong magnetic order in a metal."], "caution": "The crystal's structure or ground state is in some doubt; see the notes after the results.", "structure": {"cell": {"a": 9.851, "b": 12.428, "c": 5.782}, "sites": [["Gd", "8j", 0.2311, 0.3619, 0], ["Ru", "4a", 0, 0, 0.25], ["Ru", "8j", 0.0925, 0.6466, 0], ["Ge", "4b", 0.5, 0, 0.25], ["Ge", "8g", 0, 0.2085, 0.25], ["Ge", "8j", 0.1731, 0.0895, 0]], "relaxed_in": "r²SCAN", "starting_structure": "a calculated one from the Open Quantum Materials Database"}, "values": {"sites": {"Gd": {"isomer_shift_mm_per_s": 0.57, "quadrupole_coupling_mm_per_s": 2.98, "Vzz_1e21_V_per_m2": 6.78, "asymmetry": 0.36, "Vzz_axis": "along b"}}}, "ground_state": {"method": "r²SCAN", "program": "dft", "energy_above_hull_meV_per_atom": 0, "magnetic_order": "antiferromagnetic", "kind_of_order_is_decided_in_this_method": false}, "notes_on_the_results": {"notes": ["No hyperfine field is given, since in our tests at Eu and Gd its contact part was 3 to 8 times the whole measured field.", "The remaining notes are on the crystal's structure and ground state.", "The magnetic order is undecided, since the lowest states are too close to rank with confidence."]}, "run_times": {"this_property": ["r²SCAN single point with electric field gradients, 2 runs (20 atoms, spin-polarised): 2.9 min (288 k-points) and 6.1 min (576 k-points) on 16 vCPUs (AMD EPYC)."]}}